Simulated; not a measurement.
{"formula": "Tl6Br3ClF2", "space_group": "C2/m", "property": "Bader charges", "method": {"name": "r²SCAN+rVV10, with Bader's analysis of the density", "program": "our DFT code", "known_error": "In our tests on over 100 crystals, our DFT code's and VASP's mean charges of an element differed by 0.01 e in the median, and by about 0.3 e at most, in perchlorates, where our DFT code's match a calculation with all the electrons."}, "notes": ["A Bader charge is not an oxidation state: in a salt it's usually smaller, and in an alloy it also counts how the atoms share the space.", "Our own script averages the atoms' charges, and gives any maximum of the density on a bond between two like atoms of a non-metal or metalloid to those atoms.", "The values leave out spin–orbit coupling.", "The remaining notes are on the crystal's structure and ground state.", "Without spin–orbit coupling, the gap in r²SCAN+rVV10 of a halide of Tl or Pb is typically about 10% too narrow.", "With spin–orbit coupling a gap in r²SCAN+rVV10 is usually too narrow, so it needn't be nearer the real one than the gap without."], "values": {"mean_charges_e": {"Tl": 0.72, "Br": -0.65, "Cl": -0.72, "F": -0.83}, "mean_basin_volumes_Å3": {"Tl": 30.0, "Br": 36.6, "Cl": 29.7, "F": 15.7}}, "structure": {"cell": {"a": 7.435, "b": 13.24, "c": 7.597, "beta": 110.29}, "sites": [["Tl", "4i", 0.2034, 0, 0.7013], ["Tl", "8j", 0.2434, 0.1817, 0.2905], ["Br", "2a", 0, 0, 0], ["Br", "4g", 0, 0.3507, 0], ["Cl", "2d", 0, 0.5, 0.5], ["F", "4h", 0, 0.1797, 0.5]], "relaxed_in": "r²SCAN+rVV10", "starting_structure": "a calculated one from the Alexandria database"}, "ground_state": {"method": "r²SCAN+rVV10", "program": "our DFT code", "energy_above_hull_meV_per_atom": 63, "magnetic_order": "none"}, "run_times": {"this_property": ["Our DFT code, r²SCAN+rVV10 single point with Bader charges (12 atoms, 5×5×5 k-mesh): 14 s on 16 vCPUs (Intel Xeon)."]}}